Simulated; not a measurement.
{"formula": "MgGa3Al2", "space_group": "Cmmm", "property": "orbital make-up of the electronic states", "method": {"name": "r²SCAN, with Löwdin's projections of the states", "program": "our DFT code", "known_error": "In our tests on 61 crystals, our DFT code and VASP agreed within 0.05 eV on a centre and 1 point on a share nine times in ten, but another choice of orbitals often changes a share by 10 to 60% of itself, and typically moves a centre by 0.1 eV, or by 0.3 for an early metal's d and 0.7 for a metal's p."}, "notes": ["Our DFT code projects the states on free atoms' orbitals, made orthogonal by Löwdin's method, and our own script averages over energy, so counts and shares are approximate.", "A shell's centre is the mean energy of the middle 80% of its filled states, over all its element's atoms, and its marks are the means around their 10% and 90% points. Its count includes its share of the bonds, so a formally empty shell has one too.", "Energies are from the Fermi level, and states are counted down to −17 eV. A shell may have gaps between its marks, so its centre is a mean and needn't be a level. Weight in a distant band can pull a mark far out, and the centre too.", "Densities of states are of both spins, and are converged to about 5%, except beside narrow peaks and in dips. Those at the Fermi level are averaged over about 0.1 eV, so beside a steep edge they take in its tail.", "The rest of the states lies in shells that aren't named, such as most elements' outer s, or in no orbital, as between the atoms. Most metals' empty p shells aren't projected on, so their neighbours' counts and shares take in part of that weight."], "structure": {"cell": {"a": 4.281, "b": 12.286, "c": 3.927}, "sites": [["Mg", "2a", 0, 0, 0], ["Ga", "2c", 0.5, 0, 0.5], ["Ga", "4j", 0, 0.1689, 0.5], ["Al", "4i", 0, 0.3295, 0]], "relaxed_in": "r²SCAN", "starting_structure": "a calculated one from the Alexandria database"}, "values": {"filled_shells": {"Ga 4s": {"electrons_per_atom": 1.3, "centre_eV": -5.77, "lower_mark_eV": -10.0, "upper_mark_eV": -1.2}, "Ga 4p": {"electrons_per_atom": 2.2, "centre_eV": -4.01, "lower_mark_eV": -8.7, "upper_mark_eV": -0.8}, "Al 3p": {"electrons_per_atom": 2.0, "centre_eV": -4.6, "lower_mark_eV": -9.4, "upper_mark_eV": -0.8}}, "states_at_the_fermi_level_per_eV_per_atom": 0.36, "mean_states_per_eV_per_atom_in_ranges_from_the_fermi_level": {"−1.5 to 0 eV": 0.33, "−0.3 to 0 eV": 0.35, "0 to 0.3 eV": 0.34, "0 to 1.5 eV": 0.37}, "shares_at_the_fermi_level_percent": {"Ga 4p": 39, "Al 3p": 24, "Ga 4s": 16, "the rest": 21}, "states_at_the_fermi_level_per_eV_per_atom_of_its_element": {"Ga 4s": 0.11, "Ga 4p": 0.28, "Al 3p": 0.26}}, "ground_state": {"method": "r²SCAN", "program": "our DFT code", "energy_above_hull_meV_per_atom": 104, "magnetic_order": "none"}, "notes_on_the_results": {"notes": ["Within 1.5 eV of the Fermi level the density of states, per eV and atom and averaged over about 0.1 eV, is highest (0.40) at +0.80 eV. Within 1.5 eV of the Fermi level it is lowest (0.32) at −1.15 eV."]}, "run_times": {"this_property": ["Our DFT code, r²SCAN single point with density of states (6 atoms, 9×9×9 k-mesh, 4,352-point k-mesh for the density of states): 18 s on 16 vCPUs (Intel Xeon)."]}}